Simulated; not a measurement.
{"formula": "Ba4Zr3TiO12", "space_group": "I4mm", "property": "band gap's change with temperature", "method": {"name": "the non-adiabatic theory of Allen, Heine and Cardona, with r²SCAN's electrons and harmonic phonons from displaced atoms in a supercell", "program": "VASP 6.6.1, with our DFT code for the Born charges and the electronic permittivity; UPET 0.3.1 for the learned potentials; phonopy 4.13.0 to test the phonons; and our own scripts for the force constants, the longest polar waves and Fröhlich's estimate", "known_error": "In our tests on tetrahedral group IV, III–V and II–VI semiconductors, 12 slopes near 300 K were typically 12% off measurement, mostly too gentle, and 15 zero-point shifts 40% off (most against the values in Miglio et al., arXiv:2011.12765), mostly too large in size, but other crystals may err far more: in LiH the method missed nearly all of the gap's measured fall from 0 to 300 K."}, "notes": ["Each shift, and each change of the cell, is from the static crystal, whose atoms are at rest. A band edge's shift is positive upward in energy. The edges' wave vectors are the ground state's, and a real or warm crystal may order its valleys otherwise. Excitons, spin–orbit coupling and the phonons' anharmonicity are left out.", "The phonons were calculated in one supercell, of 80 atoms and with one wave vector for its electrons, and interpolated to a mesh of 12×12×12, with a correction for longer polar waves.", "A broadening of the levels by 20 meV leaves the polar phonons' part of the slope unsure by about 20%, and usually too steep.", "The interpolation has the atoms' dipoles but not their quadrupoles, which overstates the piezoelectric coupling to sound, and can steepen the gap's fall by a few hundredths of a meV/K.", "Fröhlich's binding, αħω, is what the field of the polar phonons alone would give a carrier at its band edge, and is only for comparison. Its mass is the square of the mean of √m over directions and over the edge's bands, a polar phonon's energy from the edge.", "The remaining notes are on the crystal's structure and ground state.", "In a wide-gap oxide of Ti, V, Nb, Ta, Mo or W, the gap in r²SCAN is typically 0 to 15% below the measured edge of absorption, by our tests."], "caution": "Some of these results are doubtful; see the notes after them.", "values": {"slope_at_300_K_meV_per_K": null, "zero_point_shift_meV": null, "shift_at_300_K_meV": null, "change_from_0_to_300_K_meV": null, "band_gap_at_300_K_in_r²SCAN_eV": null, "by_vibrations_at_a_fixed_lattice": {"slope_at_300_K_meV_per_K": -0.13, "zero_point_shift_meV": -432, "shift_at_300_K_meV": -409}, "valence_edge_at_a_fixed_lattice": {"slope_at_300_K_meV_per_K": 0.21, "zero_point_shift_meV": 267, "shift_at_300_K_meV": 284}, "conduction_edge_at_a_fixed_lattice": {"slope_at_300_K_meV_per_K": 0.07, "zero_point_shift_meV": -165, "shift_at_300_K_meV": -125}, "frohlich_coupling": {"hole": 4.4, "electron": 2.9}, "frohlich_binding_meV": {"hole": 299, "electron": 195}, "frohlich_mass_m_e": {"hole": 2.1, "electron": 0.91}, "mean_electronic_permittivity": 4.8, "mean_static_permittivity": null, "mean_polar_phonon_meV": 68, "mean_phonon_meV": 35, "rms_displacement_along_one_axis_pm": {"O": {"0 K": 6.2, "300 K": 9.4}, "Ti": {"0 K": 4.2, "300 K": 7.8}, "Zr": {"0 K": 3.2, "300 K": 5.9}, "Ba": {"0 K": 3.7, "300 K": 8.3}}}, "structure": {"cell": {"a": 8.302, "c": 8.323}, "sites": [["Ba", "8c", 0.2495, 0.2495, 0], ["Zr", "2a", 0, 0, 0.2465], ["Zr", "4b", 0, 0.5, 0.2521], ["Ti", "2a", 0, 0, 0.7446], ["O", "2a", 0, 0, -0.0012], ["O", "2a", 0, 0, 0.5141], ["O", "4b", 0, 0.5, 0.0032], ["O", "8d", 0.2421, 0, 0.7533], ["O", "8d", 0.25, 0, 0.2558]], "relaxed_in": "r²SCAN", "starting_structure": "an ordered model of a disordered alloy, made by putting other elements into a structure from the Materials Project or the Crystallography Open Database and relaxing it with the learned potential PET-OMat"}, "ground_state": {"method": "r²SCAN", "program": "our DFT code", "energy_above_hull_meV_per_atom": 10, "band_gap_eV": 3.1, "magnetic_order": "none"}, "notes_on_the_results": {"notes": ["Relaxed again for the vibrations, in the same cell, the atoms move by up to 0.02 Å.", "The thermal expansion is left out, since in the learned potential PET-OMAD, which relaxes the structure in place of DFT, some modes change so steeply with strain that the approximation fails by 300 K, as it does near a soft mode or in a very anharmonic crystal.", "Taken at face value it gives a mean linear coefficient of 27.0 × 10⁻⁶/K.", "Without the expansion there are no totals, and the values at a fixed lattice aren't those of a real crystal.", "Halving that mesh moves the shifts at 0 and 300 K by 12 and 12 meV, and the slope by 0.04 meV/K.", "In VASP's runs for the vibrations, the gap between the wave vectors of the ground state's edges is 3.10 eV before any shift.", "The static permittivity comes out at about 550, but a soft vibration makes it too large to be sure of, so it isn't among the values."]}, "run_times": {"this_property": ["Our DFT code, r²SCAN single point (20 atoms, 32 k-points): 12 s on 4 vCPUs (AMD EPYC).", "Our DFT code, r²SCAN DFPT permittivity and Born charges with their ground state (20 atoms, 32 k-points, further k-points of its own for the field's response): 20 s on 16 vCPUs (AMD EPYC).", "The learned potential PET-OMAD, relaxation, and quasi-harmonic phonons in supercells (20-atom unit cell): 3.5 min on 4 vCPUs (AMD EPYC)."]}}